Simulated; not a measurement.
{"formula": "NiPdCuAl", "space_group": "F-43m", "property": "relaxed structure and formation energy", "method": {"name": "r²SCAN", "program": "dft", "known_error": "On alloys and other crystals with few anions or none in our tests, it missed measured formation enthalpies by 0.05 eV per atom and volumes by 1.5% on average. Its competing phases and elements may have used any of our builds. Put on one zero, their energies agreed within 0.13 meV per atom in nine of ten, but about one magnetic run in fifty ended in another state."}, "notes": ["A learned potential took the relaxation's first steps, and DFT finished it. No distortion of lower symmetry was looked for, except any that an order of spins or orbitals brings, so the crystal may be unstable against one.", "The hull is built from a list of measured and predicted phases of these elements, in the same method. Most of those were relaxed by a learned potential and then loosely by DFT, which in a few left the potential's cell as it was.", "In our tests the cohesive energies of 22 transition metals missed by 0.4 eV per atom on average, and a compound carries its elements' errors in proportion.", "The states at the Fermi level are averaged over about 0.1 eV.", "Our list of phases has no other structure of this formula, so none was compared."], "values": {"formation_energy_eV_per_atom": -0.45, "energy_above_hull_meV_per_atom": 63, "cohesive_energy_eV_per_atom": 4.51, "band_gap_eV": 0.0, "states_at_fermi_level_per_eV_per_atom": 0.5, "unenhanced_sommerfeld_coefficient_mJ_per_K2_per_mol_of_atoms": 1.18, "density_g_per_cm3": 8.49, "volume_Å3_per_atom": 12.5, "magnetic_order": "none", "dimensions_of_bonding": 3, "is_polar": false, "nearest_neighbours_Å": {"Ni–Al": 2.53, "Ni–Cu": 2.53, "Pd–Cu": 2.53}, "neighbours": {"Ni": "4 Cu at 2.53 Å, 4 Al at 2.53 Å and 6 Pd at 2.92 Å", "Pd": "4 Cu at 2.53 Å, 4 Al at 2.53 Å and 6 Ni at 2.92 Å", "Cu": "4 Ni at 2.53 Å, 4 Pd at 2.53 Å and 6 Al at 2.92 Å", "Al": "4 Ni at 2.53 Å, 4 Pd at 2.53 Å and 6 Cu at 2.92 Å"}, "lowest_mixture_of_other_formulas": [{"formula": "Ni2CuAl", "space_group": "P4/mmm", "share_of_atoms": 0.5, "formation_energy_eV_per_atom": -0.387, "structure_is_by_analogy": true}, {"formula": "Pd2CuAl", "space_group": "I4/mmm", "share_of_atoms": 0.5, "formation_energy_eV_per_atom": -0.64, "structure_is_from": "OQMD"}], "energy_above_that_mixture_meV_per_atom": 63}, "structure": {"cell": {"a": 5.848}, "sites": [["Ni", "4a", 0, 0, 0], ["Pd", "4b", 0.5, 0.5, 0.5], ["Cu", "4c", 0.25, 0.25, 0.25], ["Al", "4d", 0.75, 0.75, 0.75]], "relaxed_in": "r²SCAN", "before_relaxation": {"source": "a calculated one from the Alexandria database", "space_group": "F-43m", "cell": {"a": 5.916}, "sites": [["Ni", "4a", 0, 0, 0], ["Pd", "4b", 0.5, 0.5, 0.5], ["Cu", "4c", 0.25, 0.25, 0.25], ["Al", "4d", 0.75, 0.75, 0.75]]}}, "notes_on_the_results": {"notes": ["The formation energy is relative to ferromagnetic fcc Ni, fcc Pd (ferromagnetic in r²SCAN, unlike the real metal; the moments lower that metal by about 10 meV per Pd atom), fcc Cu and fcc Al.", "No lower state came from starting with parallel or opposed spins."]}, "run_times": {"relaxation_and_ground_state": ["The learned potential PET-OMat, first guess at the structure, which DFT may not use (4 atoms): 10 s on 4 vCPUs (AMD EPYC).", "r²SCAN single point, 8 runs: from 5 s (4 atoms, 864 k-points, light settings) to 22 s (8 atoms, 432 k-points, spin-polarised, light settings) on 4 vCPUs (Intel Xeon), summing to 78 s.", "r²SCAN relaxation, 2 runs (4 atoms, 5 steps): 7 s (9×9×9 k-mesh) and 14 s (16×16×16 k-mesh) on 4 vCPUs (Intel Xeon).", "r²SCAN single point with band energies (4 atoms, 1,024 k-points, bands at 145 k-points): 12 s on 4 vCPUs (Intel Xeon).", "Together these used 8.1 vCPU-minutes."]}}